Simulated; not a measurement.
{"formula": "Zr3Cu5Al6", "space_group": "Pmmn", "property": "relaxed structure and formation energy", "method": {"name": "r²SCAN", "program": "dft", "known_error": "On alloys and other crystals with few anions or none in our tests, it missed measured formation enthalpies by 0.05 eV per atom and volumes by 1.5% on average. Its competing phases and elements may have used any of our builds. Put on one zero, their energies agreed within 0.13 meV per atom in nine of ten, but about one magnetic run in fifty ended in another state."}, "notes": ["A learned potential took the relaxation's first steps, and DFT finished it. No distortion of lower symmetry was looked for, except any that an order of spins or orbitals brings, so the crystal may be unstable against one.", "The hull is built from a list of measured and predicted phases of these elements, in the same method. Most of those were relaxed by a learned potential and then loosely by DFT, which in a few left the potential's cell as it was.", "In our tests the cohesive energies of 22 transition metals missed by 0.4 eV per atom on average, and a compound carries its elements' errors in proportion.", "The states at the Fermi level are averaged over about 0.1 eV.", "A label such as Zr1 counts that element's sites, in the structure's order.", "The formation energy is relative to ω-Zr (lower in r²SCAN than its usual form), fcc Cu and fcc Al.", "Our list of phases has no other structure of this formula, so none was compared."], "caution": "Some of these results are doubtful; see the notes after them.", "structure": {"origin_choice": 2, "cell": {"a": 4.043, "b": 11.964, "c": 8.973}, "sites": [["Zr", "2a", 0.25, 0.25, 0.2452], ["Zr", "4e", 0.25, 0.5471, 0.2519], ["Cu", "2a", 0.25, 0.25, 0.7317], ["Cu", "4e", 0.25, 0.1271, 0.9655], ["Cu", "4e", 0.25, 0.5982, 0.6285], ["Al", "2b", 0.25, 0.75, 0.0778], ["Al", "2b", 0.25, 0.75, 0.4464], ["Al", "4e", 0.25, 0.0978, 0.5228], ["Al", "4e", 0.25, 0.5787, 0.8989]], "relaxed_in": "r²SCAN", "before_relaxation": {"source": "a calculated one from the Alexandria database", "space_group": "Pmmn", "origin_choice": 2, "cell": {"a": 4.081, "b": 12.028, "c": 9.03}, "sites": [["Zr", "2a", 0.25, 0.25, 0.2457], ["Zr", "4e", 0.25, 0.5461, 0.2512], ["Cu", "2a", 0.25, 0.25, 0.7336], ["Cu", "4e", 0.25, 0.1246, 0.9665], ["Cu", "4e", 0.25, 0.5993, 0.6262], ["Al", "2b", 0.25, 0.75, 0.0779], ["Al", "2b", 0.25, 0.75, 0.4427], ["Al", "4e", 0.25, 0.0981, 0.5243], ["Al", "4e", 0.25, 0.581, 0.8953]]}}, "values": {"formation_energy_eV_per_atom": -0.417, "energy_above_hull_meV_per_atom": 50, "cohesive_energy_eV_per_atom": 4.57, "band_gap_eV": 0.0, "states_at_fermi_level_per_eV_per_atom": 0.54, "unenhanced_sommerfeld_coefficient_mJ_per_K2_per_mol_of_atoms": 1.27, "density_g_per_cm3": 5.76, "volume_Å3_per_atom": 15.5, "magnetic_order": "ferromagnetic", "kind_of_order_is_decided_in_this_method": false, "net_moment_μB_per_formula_unit": 0.56, "dimensions_of_bonding": 3, "is_polar": false, "nearest_neighbours_Å": {"Cu–Al": 2.43, "Cu–Cu": 2.56, "Zr–Al": 2.86, "Zr–Cu": 2.87}, "neighbours": {"Zr1": "6 Cu (2 at 2.91 and 4 at 2.94 Å), 10 Al at 3.09 to 3.53 Å and 2 Zr at 3.56 Å", "Zr2": "8 Al at 2.86 to 3.19 Å, 8 Cu at 2.87 to 3.43 Å and 1 Zr at 3.56 Å", "Cu1": "2 Cu at 2.56 Å, 6 Al (2 at 2.58, 2 at 2.61 and 2 at 2.65 Å) and 4 Zr at 3.16 Å", "Cu2": "5 Al (2 at 2.43 and 3 at 2.53 Å), 2 Cu at 2.56 and 2.94 Å and 4 Zr (1 at 2.91, 2 at 2.97 and 1 at 3.31 Å)", "Cu3": "5 Al (2 at 2.43, 2 at 2.44 and 1 at 2.53 Å) and 4 Zr (2 at 2.87 and 2 at 2.94 Å)", "Al1": "6 Cu (4 at 2.53 and 2 at 2.65 Å), 2 Al at 2.60 Å and 2 Zr at 2.89 Å", "Al2": "4 Cu (2 at 2.44 and 2 at 2.58 Å), 4 Al at 2.73 Å and 2 Zr at 2.99 Å", "Al3": "4 Cu (2 at 2.43, 1 at 2.53 and 1 at 2.61 Å), 2 Al at 2.73 Å and 4 Zr (2 at 2.92, 1 at 2.99 and 1 at 3.09 Å)", "Al4": "4 Cu (2 at 2.43, 1 at 2.44 and 1 at 2.53 Å), 1 Al at 2.60 Å and 5 Zr (2 at 2.86, 2 at 3.16 and 1 at 3.19 Å)"}, "lowest_mixture_of_other_formulas": [{"formula": "ZrCuAl2", "space_group": "R-3m", "share_of_atoms": 0.602, "formation_energy_eV_per_atom": -0.521, "structure_is_from": "Alexandria"}, {"formula": "Zr6Cu16Al7", "space_group": "Fm-3m", "share_of_atoms": 0.255, "formation_energy_eV_per_atom": -0.39, "structure_is_from": "the Materials Project"}, {"formula": "ZrCu6Al6", "space_group": "Immm", "share_of_atoms": 0.143, "formation_energy_eV_per_atom": -0.373, "structure_is_from": "Alexandria"}], "energy_above_that_mixture_meV_per_atom": 50}, "notes_on_the_results": {"notes": ["The magnetic order is undecided, since the lowest states are too close to rank with confidence. DFT often gives a metal weak moments that the real one lacks, so this one's may not be real."]}, "run_times": {"relaxation_and_ground_state": ["The learned potential PET-MAD, first guess at the structure, which DFT may not use (28 atoms): 10 s on 4 vCPUs (AMD EPYC).", "r²SCAN single point, 2 runs (28 atoms): 39 s (24 k-points, spin-polarised) and 51 s (72 k-points, light settings) on 4 vCPUs (Intel Xeon).", "r²SCAN single point, 10 runs: from 24 s (28 atoms, 192 k-points) to 2.4 min (56 atoms, 36 k-points, spin-polarised, light settings) on 16 vCPUs (Intel Xeon), summing to 14 min.", "r²SCAN relaxation (28 atoms, 84 k-points, spin-polarised, 6 steps): 80 s on 16 vCPUs (Intel Xeon).", "r²SCAN single point with band energies (28 atoms, 192 k-points, bands at 117 k-points, spin-polarised): 1.7 min on 16 vCPUs (Intel Xeon).", "Together these used 4.6 vCPU-hours."]}}